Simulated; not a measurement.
{"formula": "Li4Cu3Cr3Sb2O16", "space_group": "Cm", "property": "Bader charges", "method": {"name": "r²SCAN+U (U = 3 eV on Cu and 1 eV on Cr), with Bader's analysis of the density", "program": "our DFT code", "known_error": "In our tests on over 100 crystals, our DFT code's and VASP's mean charges of an element differed by 0.01 e in the median, and by about 0.3 e at most, in perchlorates, where our DFT code's match a calculation with all the electrons."}, "notes": ["Sites are numbered by element in the order of the structure's list, and are given only where an element's atoms differ by 0.05 e or more.", "A Bader charge is not an oxidation state: in a salt it's usually smaller, and in an alloy it also counts how the atoms share the space.", "Our own script averages the atoms' charges, and gives any maximum of the density on a bond between two like atoms of a non-metal or metalloid to those atoms.", "Electrons between the atoms, as in an electride, count as an atom's unless the density has a maximum there.", "The values leave out spin–orbit coupling.", "The remaining notes are on the crystal's structure and ground state.", "r²SCAN+U can choose the wrong magnetic order, or give one to a crystal that really has none."], "caution": "The crystal's structure or ground state is in some doubt; see the notes after the results.", "values": {"mean_charges_e": {"Li": 0.89, "Cu": 1.37, "Cr": 1.93, "Sb": 3.03, "O": -1.22}, "charges_of_unlike_sites_e": {"Cu1": 1.33, "Cu2": 1.39, "O1": -1.23, "O2": -1.2, "O3": -1.27, "O4": -1.14, "O5": -1.13, "O6": -1.3, "O7": -1.21, "O8": -1.16, "O9": -1.28, "O10": -1.2, "O11": -1.2, "O12": -1.26}, "mean_basin_volumes_Å3": {"Li": 2.9, "Cu": 8.0, "Cr": 7.4, "Sb": 9.3, "O": 12.8}}, "structure": {"cell": {"a": 10.1, "b": 5.864, "c": 9.493, "beta": 90.35}, "sites": [["Li", "2a", 0, 0, 0], ["Li", "2a", -0.0017, 0, 0.5015], ["Li", "2a", 0.3269, 0, 0.5898], ["Li", "2a", 0.6615, 0, 0.089], ["Cu", "2a", 0.1649, 0, 0.2788], ["Cu", "4b", 0.0806, 0.2544, 0.7787], ["Cr", "2a", 0.8254, 0, 0.7777], ["Cr", "4b", 0.4095, 0.2457, 0.2775], ["Sb", "2a", 0.3299, 0, 0.0029], ["Sb", "2a", 0.6598, 0, 0.5044], ["O", "2a", 0.162, 0, 0.8995], ["O", "2a", 0.3317, 0, 0.3828], ["O", "2a", 0.4783, 0, 0.1513], ["O", "2a", 0.5121, 0, 0.6477], ["O", "2a", 0.6665, 0, 0.8826], ["O", "2a", 0.8285, 0, 0.3959], ["O", "2a", 0.993, 0, 0.1878], ["O", "2a", 0.9928, 0, 0.6878], ["O", "4b", 0.0741, 0.2504, 0.3995], ["O", "4b", 0.2393, 0.2799, 0.6489], ["O", "4b", 0.2587, 0.2267, 0.1483], ["O", "4b", 0.4122, 0.2547, 0.8984]], "relaxed_in": "r²SCAN+U (U = 3 eV on Cu and 1 eV on Cr)", "starting_structure": "a calculated one from the Alexandria database"}, "ground_state": {"method": "r²SCAN+U", "program": "our DFT code", "energy_above_hull_meV_per_atom": 60, "magnetic_order": "ferrimagnetic", "kind_of_order_is_decided_in_this_method": false}, "notes_on_the_results": {"notes": ["The remaining notes are on the crystal's structure and ground state.", "The magnetic order is undecided, since the lowest states are too close to rank with confidence.", "The crystal comes out as a metal with its U, which suits insulators: a U favours moments, and an order of charges or orbitals that would open a gap can be missed."]}, "run_times": {"this_property": ["Our DFT code, r²SCAN+U single point with Bader charges (28 atoms, 336 k-points, spin-polarised): 5.5 min on 16 vCPUs (Intel Xeon)."]}}